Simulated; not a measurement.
{"property": "XPS core-level shifts at a defect", "host": "β-Ga₂O₃", "formula": "Ga2O3", "space_group": "C2/m", "defect": "In on a site of Ga next to an interstitial H", "symbol": "In_Ga–H_i(+1)", "charge": 1, "series": ["Core-level shifts of In in β-Ga₂O₃", "Core-level shifts of the host's atoms around a guest on a site of Ga next to an interstitial H in β-Ga₂O₃"], "method": "Every value is calculated by DFT, and not measured, in the plane-wave PAW program VASP 6.6.1. The cell has 170 sites, on a lattice from r²SCAN in our DFT code, with one mean-value k-point, a cutoff of 410 eV, a finer grid for the density than usual and the PAW files Ga_d_GW, H, In_d and O. The start is the lowest state of this charge in an earlier search of many sites, shapes and spins, in r²SCAN and HSE06. Its relaxation is in the meta-GGA r²SCAN, as a closed shell. That state's bonds, charges and core levels are used to choose at most three atoms, within 5.5 Å of the defect. On that structure, r²SCAN, the screened hybrid HSE06 and the GGA PBEsol give each one's binding energy as the difference of two total energies (ΔSCF), without and with a whole core hole. Its electron leaves the cell, the valence electrons relax, and the atoms and the other core electrons are held. The hole has no spin, and there is no spin–orbit coupling. Such an energy holds a constant of the PAW file, so only its shift is given, from a reference in the same supercell. Our own code aligns each cell with the perfect one by its far atoms' core levels, and takes out the potential of a charged defect's images, as Kumagai and Oba's point charges (Phys. Rev. B 89, 195205) in the crystal's calculated static permittivity. Bader charges are from critic2, with the smooth valence density summed in the whole density's basins, so they can differ from all-electron ones. The warm-ups start from neutral atoms' density, which in a charged cell draws a harmless warning from VASP's mixer (BRMIX).", "definitions": "A positive shift is to a higher binding energy. It's that between two peaks of one sample, with one Fermi level, in the limit of few defects. A defect that moves the Fermi level also moves all the peaks together, which isn't counted. A charged defect's own potential is counted, with no screening by free carriers or by a nearby defect of the other sign. The initial-state part is from the Kohn–Sham core level in the ground state, and the screening part is the rest, which is negative where the electrons screen the hole better than at the reference. The final state is the one that an SCF with a closed shell reached, and there are no satellites, widths or intensities. Few atoms lie beside a dilute defect, so a shift doesn't show that its peak could be seen. A small v is a vacancy.", "lab_check": "This method missed its lab check, whose mark was a mean miss of 25%. On 36 shifts of a host's atom with one or two known bonds changed, r²SCAN's mean miss was 0.63 eV, or 56% of the measured shifts' mean size (59% in HSE06 and 52% in PBEsol). Of the 34 that were measured at 0.3 eV or more, it gave 33 the right sign and 1 almost no shift, but it gave the smaller shift of Si–H in silicon the wrong sign. All are lines of O, C, Si, Ge or As, so no metal's line was checked, and none was measured at a lone defect in a bulk crystal. They are of the same bond at a surface, at an interface or in a film, where its strain, screening and charge differ. Our shift was too large in 13 of the 14 where our defect was charged (mostly O–H), and too small in 15 of the 22 where it was neutral. On 6 shifts between two forms of a guest, mostly in heavily doped or implanted samples, r²SCAN's mean miss was 2.55 eV (89%), with every sign right. Most of that miss is from two shifts in SiO₂ between forms of opposite charge, which it made about 2.5 times too large.", "known_error": "In our tests in r²SCAN, a cell about twice as large moved 35 shifts at 16 charged defects by a mean 0.02 eV (1.5% of their mean size) and at most 0.08, and 12 shifts at 6 neutral ones by a mean 0.04 eV (6%) and at most 0.15, at a deep defect in silicon. A cutoff of 600 eV with harder PAW files for the light elements moved 20 shifts by a mean 0.01 eV (0.7%). Like atoms' core levels in the perfect cells differ by up to 0.04 eV, and mostly by under 0.01, so a shift of under 0.1 eV means little. Searching 61 defects again, with three times the random moves, found a lower state at 7 of their 183 stable charges (4%).", "notes": ["H has no core level."], "lines": [{"line": "In 3d", "atom": "In1", "which": "the defect's own In", "neighbours_in_r²SCAN": "6 O at 2.06 to 2.26 Å", "Bader_charge_in_r²SCAN_e": 1.98, "against": "the line of In_Ga(0) in the same crystal", "shift_eV": {"r²SCAN": 0.72, "HSE06": 0.74, "PBEsol": 0.68}, "agreement_between_methods": "The three methods agree on the sign. They span 0.06 eV, or 8% of their mean size.", "parts_in_r²SCAN_eV": {"initial_state": 0.72, "screening": 0.0}, "alignment_and_images_included_in_r²SCAN_eV": 0.31, "reference_sites_in_r²SCAN": [{"neighbours": "6 O at 2.07 to 2.20 Å", "Bader_charge_e": 1.97}]}, {"line": "O 1s", "atom": "O3", "which": "an O that is bonded to H, and is on or near a site of its own, 1.0 Å from the nearest part of the defect", "neighbours_in_r²SCAN": "1 H at 1.00 Å, 2 Ga at 1.93 to 2.12 Å and 1 In at 2.26 Å", "Bader_charge_in_r²SCAN_e": -1.33, "against": "the line of O on the same kind of site in the perfect crystal", "shift_eV": {"r²SCAN": 2.39, "HSE06": 2.43, "PBEsol": 2.19}, "shift_from_the_mean_line_of_all_its_sites_eV": {"r²SCAN": 2.17, "HSE06": 2.2, "PBEsol": 1.97}, "agreement_between_methods": "The three methods agree on the sign. They span 0.24 eV, or 10% of their mean size.", "parts_in_r²SCAN_eV": {"initial_state": 2.02, "screening": 0.37}, "alignment_and_images_included_in_r²SCAN_eV": 0.38, "reference_sites_in_r²SCAN": [{"share": 0.33, "neighbours": "4 Ga at 1.87 to 2.08 Å", "Bader_charge_e": -1.31, "shift_from_the_mean_eV": 0.1}, {"share": 0.33, "neighbours": "3 Ga at 1.84 to 1.94 Å", "Bader_charge_e": -1.3, "shift_from_the_mean_eV": 0.12}, {"is_this_atom's": true, "share": 0.33, "neighbours": "3 Ga at 1.84 to 1.94 Å", "Bader_charge_e": -1.3, "shift_from_the_mean_eV": -0.22}]}, {"line": "Ga 2p", "atom": "Ga10", "which": "of the Ga at and around the defect, the one with the largest initial-state shift, which is on or near a site of its own, 2.3 Å from the nearest part of the defect", "neighbours_in_r²SCAN": "4 O at 1.81 to 1.93 Å", "Bader_charge_in_r²SCAN_e": 1.91, "against": "the line of Ga on the same kind of site in the perfect crystal", "shift_eV": {"r²SCAN": 0.8, "HSE06": 0.81, "PBEsol": 0.75}, "shift_from_the_mean_line_of_all_its_sites_eV": {"r²SCAN": 0.84, "HSE06": 0.86, "PBEsol": 0.82}, "agreement_between_methods": "The three methods agree on the sign. They span 0.06 eV, or 8% of their mean size.", "parts_in_r²SCAN_eV": {"initial_state": 0.8, "screening": 0.0}, "alignment_and_images_included_in_r²SCAN_eV": 0.37, "reference_sites_in_r²SCAN": [{"is_this_atom's": true, "share": 0.5, "neighbours": "4 O at 1.84 to 1.87 Å", "Bader_charge_e": 1.91, "shift_from_the_mean_eV": 0.04}, {"share": 0.5, "neighbours": "6 O at 1.94 to 2.08 Å", "Bader_charge_e": 2.0, "shift_from_the_mean_eV": -0.04}]}], "structure_in_r²SCAN": {"shape": "One In lies on a 6-fold site of Ga, with 6 O at 2.06 to 2.26 Å. One H lies between the sites, with 1 O at 1.00 Å. Those two atoms are 2.96 Å apart. The site of Ga that holds In is of kind 2 of 2, which has 6 O at 1.94 to 2.07 Å in the perfect crystal.", "largest_force_eV_per_Å": 0.03, "triplet_above_the_closed_shell_at_this_structure_and_k_point_eV": 3.59, "nearest_and_most_shifted_atoms": {"columns": "atom, x, y and z (Å from the defect's middle), Bader charge (e), and initial-state shift (eV; Ga 2p, In 3d and O 1s) from its own site in the perfect crystal, or for one of the defect's own atoms from its reference", "rows": ["In1 -0.690 1.036 0.801 +1.98 +0.72", "H2 0.690 -1.036 -0.801 +0.66 –", "O3 -0.218 -0.706 -0.553 -1.33 +2.02", "O4 2.009 -1.950 -1.497 -1.31 +0.63", "O5 -2.711 0.994 0.404 -1.29 +0.30", "O6 -0.269 2.678 -0.409 -1.29 +0.28", "O7 1.312 0.991 1.537 -1.31 +0.35", "O8 -0.843 -0.609 2.215 -1.30 +0.56", "O9 -0.835 2.638 2.270 -1.31 +0.27", "Ga10 -0.918 -0.519 -2.341 +1.91 +0.80", "Ga11 2.619 -2.040 0.260 +1.90 +0.42", "Ga12 -0.728 -2.146 0.915 +2.00 +0.63", "O13 1.210 -2.027 1.494 -1.31 +0.38", "O14 2.061 1.009 -1.546 -1.30 +0.40", "Ga15 2.455 -0.481 -2.746 +2.00 +0.40", "O16 0.541 -0.500 -3.452 -1.31 +0.44", "O17 -1.846 -2.066 -2.433 -1.29 +0.45", "O18 -1.817 1.048 -2.344 -1.29 +0.64"]}, "references": {"In_Ga(0)": "One In lies on a 6-fold site of Ga, with 6 O at 2.07 to 2.20 Å. The site of Ga that holds In is of kind 2 of 2, which has 6 O at 1.94 to 2.07 Å in the perfect crystal."}, "primitive_cell_Å": ["0.0000 3.0398 0.0000", "-1.3888 0.0000 5.6410", "6.1283 -1.5199 0.0022"], "supercell_matrix": [[-2, -2, -1], [-4, 1, 0], [1, -1, -2]], "nearest_image_Å": 12.6}, "run_times": ["r²SCAN relaxation in VASP, with core levels and a triplet's single point, 2 runs (170 to 171 atoms): 1,558 to 2,344 s each on 16 vCPUs (AMD EPYC, Intel Xeon).", "r²SCAN relaxation of the perfect cell in VASP, with core levels (170 atoms): 1,010 s on 16 vCPUs (AMD EPYC).", "r²SCAN single point in VASP, and its Bader charges in critic2, 3 runs (170 to 171 atoms): 532 to 680 s each on 16 vCPUs (AMD EPYC, Intel Xeon).", "r²SCAN single points without a core hole and with each, in VASP, from a semilocal warm-up, 4 runs (170 to 171 atoms): 1,236 to 3,542 s each on 16 vCPUs (AMD EPYC).", "HSE06 single point without a core hole, in VASP, from a semilocal warm-up, 3 runs (170 to 171 atoms): 2,408 to 5,776 s each on 16 vCPUs (AMD EPYC).", "HSE06 single point with a core hole, in VASP, from a semilocal warm-up, 9 runs (170 to 171 atoms): 1,887 to 2,972 s each on 16 vCPUs (AMD EPYC, Intel Xeon).", "PBEsol single points without a core hole and with each, in VASP, from a semilocal warm-up, 4 runs (170 to 171 atoms): 679 to 1,434 s each on 16 vCPUs (AMD EPYC).", "PBEsol single point without a core hole, in VASP, from a semilocal warm-up (170 atoms): 371 s on 16 vCPUs (AMD EPYC)."]}